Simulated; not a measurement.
{"formula": "Ni5AlB2", "space_group": "Immm", "property": "optical response and colour of a metal", "method": {"name": "r²SCAN", "program": "dft", "known_error": "In our tests on 21 metals, its reflectance near 633 nm missed the measured one by 4 percentage points in the median, but by 19 to 28 in copper, TiN and AuAl₂, and in an earlier test by 38 in VN."}, "notes": ["The spectrum is that of independent particles, without local fields or spin–orbit coupling. The free electrons' damping isn't calculated, but taken as 0.1 eV. The transitions between bands are smeared by 0.1 eV, and their lifetimes, which would smooth peaks and dips, are left out.", "A reflectance is a flat surface's at normal incidence, and the colour is that of its mirror reflection in daylight. They and ε are means over polarisations. The film is free-standing and has that mean ε, and the sunlight is AM1.5G. The sphere is far smaller than the wavelength, and a value for a range is a mean over photon energy.", "The lowest plasmon is taken as the first energy at which ε₁ rises through zero with an ε₂ under 2, or under 5 if that zero is sharp. The strongest peak of energy loss can lie far higher. Over 8 eV ε₁ often grazes zero, so the plasmon can be many eV wide, and another zero could have counted. Its energy hasn't been tested against measurement."], "structure": {"cell": {"a": 3.092, "b": 5.04, "c": 10.228}, "sites": [["Ni", "2a", 0, 0, 0], ["Ni", "8l", 0, 0.2547, 0.3477], ["Al", "2d", 0.5, 0, 0.5], ["B", "4i", 0, 0, 0.1973]], "relaxed_in": "r²SCAN", "starting_structure": "a calculated one from the Alexandria database"}, "values": {"unscreened_plasma_energy_of_free_electrons_eV": 4.26, "least_unscreened_plasma_energy_over_polarisations_eV": 3.26, "polarisation_of_plasmon_and_onset": "along c", "lowest_plasmon_eV": 14.94, "interband_onset_eV": null, "reflectance_percent": {"450 nm": 48, "550 nm": 51, "633 nm": 60, "650 nm": 62}, "permittivity_at_633_nm": {"ε1": -6.5, "ε2": 16}, "interband_ε2": {"0.5 eV": 88, "0.75 eV": 51, "1 eV": 39, "1.25 eV": 30, "1.5 eV": 27, "2 eV": 15, "3 eV": 11, "5 eV": 9.3}, "plasmonic_quality_−ε1/ε2_at_633_nm": 0.41, "colour_CIELAB": {"L*": 78, "a*": 5, "b*": 5, "C*": 6}, "sunlight_absorbed_by_an_opaque_piece_percent": 38, "daylight_through_a_10_nm_film_percent": 30, "width_of_hyperbolic_range_eV": 0.0, "absorption_of_a_small_sphere_in_water_um2_per_um3": {"400 to 700 nm": 19, "700 to 1350 nm": 4.7}, "mean_interband_ε2_from_800_to_2500_nm": 43}, "ground_state": {"method": "r²SCAN", "program": "dft", "energy_above_hull_meV_per_atom": 86, "magnetic_order": "none"}, "notes_on_the_results": {"notes": ["The free electrons' plasma energy is 4.26 eV (4.2 along a, 3.3 along b and 5.1 along c). The plasmon is given for light polarised along c, where the crystal conducts best. That polarisation's ε₁ first rises through zero at 3.93 eV, but with an ε₂ of 6.3 that is too damped to count as a plasmon. The lowest zero that is sharp, or has little loss, is the plasmon at 14.94 eV.", "For light polarised along c, the ε₂ of the transitions between bands is already over 1 at 0.3 eV, the lowest energy that is looked at, so no onset is given. A clear window, in which it stays under 1 just above the plasmon, is looked for only where the plasmon lies under 5 eV.", "At 633 nm, depending on the polarisation, it reflects 57% along a, 62% along b and 61% along c, a contrast of 4 points by the unrounded values.", "The absorption of a small sphere of it in water has no strong, clear peak between 0.5 and 5 eV, but rises to 49 μm² per μm³ by 5 eV. The sphere's plasmon needs ε₁ near −3.5 and a small ε₂.", "From 2.39 eV to 3.93 eV, ε₁ is negative for one polarisation and positive for another, and that is the widest of several such stretches. But to count as hyperbolic it has to be larger in size than ε₂ in both, and no such range is 0.05 eV wide. Within that stretch it comes nearest at 2.81 eV, where ε is −3.2 + 13i along a, 3.4 + 9.9i along b and −4.1 + 12i along c."]}, "run_times": {"this_property": ["r²SCAN single point with independent-particle optics (8 atoms, 960 k-points, 480-point k-mesh for the optics, 104 bands, k·p interpolation between the k-points): 1.7 min on 4 vCPUs (AMD EPYC)."]}}